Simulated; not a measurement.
{"formula": "CrTe2", "space_group": "P-3m1", "property": "relaxed structure and ground state", "method": {"name": "PBEsol", "program": "dft", "in_general": "The crystal is relaxed with density functional theory in a plane-wave PAW code, using PBEsol, a GGA functional, with spin. DFT starts from a learned potential's guess (PET-MAD or PET-OMat) where that lies near the starting structure, and from the starting structure too where the guess goes far. A few collinear magnetic orders are tried wherever a moment survives, and the relaxation keeps the starting symmetry unless such an order lowers it. All this is at 0 K, for perfectly ordered crystals, without zero-point energy, spin–orbit coupling, a Hubbard U or long-range dispersion forces.", "caveats": ["The ground state's runs didn't search the filling of the open d or f shell, so a state of lower energy, perhaps with a gap, may have been missed."]}, "values": {"volume_Å3_per_atom": 24.3, "density_g_per_cm3": 7.0, "formation_energy_eV_per_atom": -0.148, "band_gap_eV": 0.0, "magnetic_order": "ferromagnetic", "net_spin_moment_μB_per_formula_unit": 2.41, "largest_atomic_spin_moment_μB": 2.57}, "structure": {"cell": {"a": 3.75, "c": 5.986}, "sites": [["Cr", "1a", 0, 0, 0], ["Te", "2d", "1/3", "2/3", 0.2573]], "relaxed_in": "PBEsol", "starting_structure": "a calculated one from the Materials Project", "before_relaxation": {"space_group": "P-3m1", "cell": {"a": 3.863, "c": 6.2}, "sites": [["Cr", "1a", 0, 0, 0], ["Te", "2d", "1/3", "2/3", 0.2479]]}}, "notes_on_the_results": {"notes": ["Relaxed CrTe₂: space group P-3m1, 3 atoms in the primitive cell, 24.30 Å³ per atom, 7.00 g/cm³", "Neighbours: Cr has 6 Te at 2.66 Å [CrTe₆ octahedron]. Te has 3 Cr at 2.66 Å. The shortest Cr–Cr distance is 3.75 Å.", "The strongest bonds, judged by their lengths, form layers, and the shortest contact between those is Te–Te at 3.62 Å.", "Formation energy: −0.148 eV per atom, from bcc Cr (space group Im-3m) and trigonal Te (space group P3_121).", "Magnetism: ferromagnetic, with a net moment of 2.41 μB per formula unit (μ₀M = 0.385 T). The moments within atomic spheres, whose radii are about 0.4 of each atom's shortest bond and so grow with it, are Cr 2.57, Te −0.12 μB.", "This is the lowest state found from eight collinear starts. On the structure relaxed from parallel spins, rougher runs with fewer k-points give the states these energies in meV per Cr, by the share of Cr–Cr pairs that are opposed: parallel, 0; none at 3.75 Å, half at 5.99 Å and none at 6.49 Å, +8.5; none at 3.75 Å, all at 5.99 Å and none at 6.49 Å, +26; 2/3 at 3.75 Å, none at 5.99 Å and 1/3 at 6.49 Å, +63. With each relaxed and with the full k-points, the best other state lies 5.6 meV per Cr higher. The best other state turns over less often than the simplest orders do, as with two layers up and two down, or unevenly, as with one spin in four. The lowest of those simplest orders lies at +24 meV per Cr with the full k-points. The list leaves out further states, from +66 up.", "Band gap (PBEsol): none, so it is a metal. The density of states at the Fermi level, averaged over about 0.1 eV, is 0.49 per eV per atom. Its spin polarisation is 51%, in favour of the majority spin."]}, "run_times": {"this_calculation": ["PBEsol single point, 8 runs: from 3 s (3 atoms, 450 k-points, light settings) to 8 s (6 atoms, 288 k-points, spin-polarised, light settings) on 4 vCPUs (AMD EPYC), summing to 43 s.", "PBEsol single point, 2 runs (12 atoms, 144 k-points, spin-polarised, light settings): 5 to 7 s each on 16 vCPUs (AMD EPYC).", "PBEsol relaxation (3 atoms, 576 k-points, spin-polarised, 6 steps): 12 s on 4 vCPUs (AMD EPYC).", "PBEsol relaxation, 6 runs (spin-polarised): from 10 s (6 atoms, 845 k-points, 6 steps) to 33 s (12 atoms, 900 k-points, 4 steps) on 16 vCPUs (AMD EPYC), summing to 1.8 min.", "PBEsol single point with band energies (3 atoms, 3,600 k-points, bands at 333 k-points, spin-polarised): 16 s on 4 vCPUs (AMD EPYC).", "Together these used 36 vCPU-minutes."]}}